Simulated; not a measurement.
{"formula": "PmScS3", "space_group": "Pnma", "property": "relaxed structure and formation energy", "method": {"name": "r²SCAN", "program": "our DFT code", "known_error": "On compounds of trivalent lanthanides with 4f in the core in our tests, it missed measured volumes by 1.5% and five formation enthalpies by 0.1 eV per atom on average. Its competing phases and elements may have used any of our builds. Put on one zero, their energies agreed within 0.13 meV per atom in nine of ten, but about one magnetic run in fifty ended in another state."}, "notes": ["A learned potential took the relaxation's first steps, and DFT finished it. No distortion of lower symmetry was looked for, except any that an order of spins or orbitals brings, so the crystal may be unstable against one.", "The hull is built from a list of measured and predicted phases of these elements, in the same method. Most of those were relaxed by a learned potential and then loosely by DFT, which in a few left the potential's cell as it was.", "The density takes Pm's mass number as 145.", "A label such as S1 counts that element's sites, in the structure's order.", "The formation energy is relative to double hcp Pm, hcp Sc (ferromagnetic in r²SCAN, unlike the real metal; the moments lower that metal by about 40 meV per Sc atom) and orthorhombic S₈.", "Our list of phases has no other structure of this formula, so none was compared.", "Pm is calculated as trivalent, with its 4f electrons held in the core, so their moment and levels are left out. Its PAW file is pslibrary's, regenerated with an added f projector that was set by agreement with VASP.", "Holding 4f in the core leaves false steps in formation energy from one lanthanide to the next. The energy above the hull mostly cancels these steps. A frozen 4f shell overstates the lanthanides' contraction. In our r²SCAN tests against measured cells, insulators' volumes were typically 2% too large with Pr or Nd and 1 to 2% too small with Dy to Tm, against 0.5% too large with Y, La or Lu.", "Promethium has no stable isotope, so this crystal is radioactive.", "The gap in r²SCAN is usually too narrow, but the 4f levels that are left out, above all Pr's and Tb's, can really lie inside a wide gap, and make the real one narrower still."], "values": {"formation_energy_eV_per_atom": -2.317, "energy_above_hull_meV_per_atom": 0, "band_gap_eV": 2.23, "gap_is_direct": true, "least_direct_gap_eV": 2.23, "density_g_per_cm3": 4.31, "volume_Å3_per_atom": 22.05, "magnetic_order_without_4f_moments": "none", "dimensions_of_bonding": 3, "is_polar": false, "nearest_neighbours_Å": {"Sc–S": 2.55, "Pm–S": 2.8}, "neighbours": {"Pm": "8 S (6 at 2.80 to 2.99 and 2 at 3.37 Å) [1 more S at 3.97 Å]", "Sc": "6 S (4 at 2.55 and 2 at 2.59 Å) [ScS₆ octahedron]", "S1": "2 Sc at 2.55 Å and 2 Pm at 2.80 and 2.81 Å", "S2": "2 Sc at 2.55 and 2.59 Å (139° apart) and 3 Pm (1 at 2.85, 1 at 2.99 and 1 at 3.37 Å)"}, "shortest_distances_of_other_pairs_Å": {"Pm–Sc": 3.74}, "lowest_mixture_of_other_formulas": [{"formula": "Pm3ScS6", "space_group": "Pnnm", "share_of_atoms": 0.667, "formation_energy_eV_per_atom": -2.364, "structure_is_by_analogy": true}, {"formula": "Sc2S3", "space_group": "Fddd", "share_of_atoms": 0.333, "formation_energy_eV_per_atom": -2.197, "structure_is_from": "the Materials Project"}], "energy_above_that_mixture_meV_per_atom": -8}, "structure": {"cell": {"a": 7.127, "b": 9.559, "c": 6.475}, "sites": [["Pm", "4c", 0.0979, 0.25, 0.4628], ["Sc", "4a", 0, 0, 0], ["S", "4c", 0.4607, 0.25, 0.6317], ["S", "8d", 0.1867, 0.564, 0.6781]], "relaxed_in": "r²SCAN", "before_relaxation": {"source": "a guess, made by putting other elements into another crystal's structure, and relaxing or resizing it with learned potentials", "space_group": "Pnma", "cell": {"a": 7.127, "b": 9.605, "c": 6.474}, "sites": [["Pm", "4c", 0.0987, 0.25, 0.4618], ["Sc", "4a", 0, 0, 0], ["S", "4c", 0.4604, 0.25, 0.6327], ["S", "8d", 0.1862, 0.5645, 0.6778]]}}, "notes_on_the_results": {"notes": ["Through its 8 S, Pm shares faces with 2 Sc, edges with 4 Pm and 4 Sc, and corners with 6 Pm and 2 Sc. Through its 6 S, Sc shares faces with 2 Pm, edges with 4 Pm, and corners with 2 Pm and 6 Sc (Sc–S–Sc 139°).", "The relaxed crystal is itself among the listed phases, one built by analogy with a form of SmScS₃.", "No moments survive from a start with parallel spins.", "The band gap is direct, at Γ."]}, "run_times": {"relaxation_and_ground_state": ["The learned potential PET-OMat, first guess at the structure, which DFT may not use (20 atoms): 10 s on 4 vCPUs (AMD EPYC).", "Our DFT code, r²SCAN single point, 2 runs (20 atoms): 43 s (24 k-points, spin-polarised) and 47 s (96 k-points) on 4 vCPUs (Intel Xeon).", "Our DFT code, r²SCAN relaxation (20 atoms, 24 k-points, 5 steps): 14 s on 16 vCPUs (Intel Xeon).", "Our DFT code, r²SCAN single point with band energies (20 atoms, 24 k-points, bands at 57 k-points): 11 s on 16 vCPUs (Intel Xeon).", "Our DFT code, r²SCAN single point with band energies (20 atoms, 24 k-points, bands at 15 k-points): 21 s on 4 vCPUs (Intel Xeon).", "Together these used 15 vCPU-minutes."]}}